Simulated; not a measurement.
{"formula": "TaNi2Te2", "space_group": "Pnma", "property": "pair of antisites", "of": {"defect": "Ni and Ta on each other's sites", "charge": 0}, "method": {"name": "r²SCAN+rVV10 supercell, relaxed in a fixed cell", "program": "dft", "known_error": "It wasn't checked against measurement; in our tests larger cells changed it by up to 0.52 eV, and may change it by more where the two atoms aren't neighbours or leave their sites."}, "notes": ["Two nearby atoms of unlike elements, from among Ni, Ta and Te, were exchanged in a supercell of 80 atoms that repeats every 9.6 Å, and all atoms were relaxed in the fixed cell.", "An element's sites are numbered in the order in which the structure lists them.", "The values leave out spin–orbit coupling."], "structure": {"cell": {"a": 6.403, "b": 3.565, "c": 17.32}, "sites": [["Ni", "4c", 0.0997, 0.25, 0.1851], ["Ni", "4c", 0.2098, 0.25, 0.3166], ["Ta", "4c", 0.0963, 0.25, 0.7239], ["Te", "4c", 0.0928, 0.25, 0.8917], ["Te", "4c", 0.4034, 0.25, 0.0938]], "relaxed_in": "r²SCAN+rVV10", "starting_structure": "a measured one from the Crystallography Open Database"}, "values": {"energy_to_exchange_two_nearby_atoms_eV": 2.83}, "ground_state": {"method": "r²SCAN+rVV10", "program": "dft", "energy_above_hull_meV_per_atom": 3, "magnetic_order": "none"}, "notes_on_the_results": {"notes": ["The cheapest pair that stays exchanged is Ni2–Ta (2.74 Å), whose exchange takes 2.83 eV.", "The mean distance to the atoms that were nearest to each site goes from 2.49 to 2.75 Å with Ta on Ni2's site (2 Ni and 3 Te, which end at 2.44 to 2.98 Å) and from 2.76 to 2.73 Å with Ni on Ta's site (7 Ni, 1 Ta and 3 Te, which end at 2.46 to 3.83 Å). Those atoms are each site's nearest before the swap, and needn't be so afterwards. The distances that shorten by 0.4 Å or more, to under 3.6 Å, are 1 Ni–Ta from 3.57 to 2.80 Å, 1 Ta–Te from 4.36 to 3.23 Å and 1 Ni–Ta from 3.91 to 3.29 Å. In all, 1 Ta and 1 Te move by 0.6 to 0.8 Å.", "A learned potential (PET-OMat) gave DFT its first guesses, and found no other low minimum by pushing the atoms around this pair, leaving aside any in which it goes back. Also relaxed: Ni1–Ta (2.72 Å), 0.09 eV higher; Ni2–Ta (2.70 Å), 0.17 eV higher; Ni1–Ta (2.69 Å), 0.19 eV higher; Ni1–Te1 (4.46 Å) from a pushed guess, 2.32 eV higher; Ni2–Te1 (4.47 Å), 2.68 eV higher; Ni1–Te1 (4.46 Å) from its first guess, 2.75 eV higher; Ni1–Te1 (5.08 Å), 2.81 eV higher. Part of that comparison is only on the relaxation's coarser k-points. Ni1–Te1 (2.54 Å) and Ni2–Te1 (2.54 Å) don't count, since on relaxing one of the two atoms goes back to its own site. But the exchange of Ni1–Te1 (2.54 Å) then leaves another defect, with an atom of Ni 2.8 Å from the nearest Ni site. That takes only about 1.9 eV, on the relaxation's k-points and with no further check, so the crystal may disorder more easily than its swap suggests. Further pairs were relaxed only with that potential, which puts Ni2–Te2 (2.50 Å), Ni1–Te2 (2.51 Å), Ta–Te1 (2.91 Å) and Ta–Te2 (2.87 Å) higher, though it can misrank them."]}, "run_times": {"this_property": ["The learned potential PET-OMat, relaxations of a supercell with an antisite pair, 2 runs (80 atoms): 65 s (10 defect positions) and 76 s (3 defect positions) on 16 vCPUs (AMD EPYC).", "r²SCAN+rVV10 relaxation in a fixed cell, 14 runs (80 atoms, 16 k-points): from 2.3 min (6 steps) to 9.5 min (17 steps) on 16 vCPUs, summing to 78 min.", "r²SCAN+rVV10 single point, 21 runs: from 31 s (20 atoms, 384 k-points) to 6.9 min (80 atoms, 96 k-points) on 16 vCPUs, summing to 1.7 h.", "r²SCAN+rVV10 single point (20 atoms, 64 k-points): 29 s on 4 vCPUs (AMD EPYC).", "Together these used 48 vCPU-hours.", "Its runs, timed or not, include those on the perfect crystal."]}}